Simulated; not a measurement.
{"formula": "C11H12Cl2N2OS2", "space_group": "P-1", "property": "orbital make-up of the electronic states", "method": {"name": "r²SCAN+rVV10, with Löwdin's projections of the states", "program": "our DFT code", "known_error": "In our tests on 61 crystals, our DFT code and VASP agreed within 0.05 eV on a centre and 1 point on a share nine times in ten, but another choice of orbitals often changes a share by 10 to 60% of itself, and typically moves a centre by 0.1 eV, or by 0.3 for an early metal's d and 0.7 for a metal's p."}, "notes": ["Our DFT code projects the states on free atoms' orbitals, made orthogonal by Löwdin's method, and our own script averages over energy, so counts and shares are approximate.", "A shell's centre is the mean energy of the middle 80% of its filled states, over all its element's atoms, and its marks are the means around their 10% and 90% points. Its count includes its share of the bonds, so a formally empty shell has one too.", "What a shell has below the lowest energy that is counted, as in the 2s bands of N, O and F, is left out, so its count can be short.", "Energies are from the valence-band top, and states are counted down to −12 eV. A shell may have gaps between its marks, so its centre is a mean and needn't be a level. Weight in a distant band can pull a mark far out, and the centre too.", "The shares of the highest filled and the lowest empty state are means over any states that are degenerate with them. Those within 0.3 eV can differ, since a flatter band nearby can outweigh that state.", "The rest of the states lies in shells that aren't named, such as most elements' outer s, or in no orbital, as between the atoms.", "The remaining notes are on the crystal's structure and ground state.", "In a crystal of molecules, the gap in r²SCAN+rVV10 was typically 35 to 45% narrower than by G₀W₀ in our tests."], "values": {"filled_shells": {"C 2p": {"electrons_per_atom": 2.7, "centre_eV": -5.33, "lower_mark_eV": -9.2, "upper_mark_eV": -1.9}, "H 1s": {"electrons_per_atom": 0.7, "centre_eV": -5.64, "lower_mark_eV": -9.7, "upper_mark_eV": -3.2}, "O 2p": {"electrons_per_atom": 4.6, "centre_eV": -3.15, "lower_mark_eV": -6.6, "upper_mark_eV": -0.6}, "N 2p": {"electrons_per_atom": 3.2, "centre_eV": -4.29, "lower_mark_eV": -9.5, "upper_mark_eV": -0.2}, "S 3p": {"electrons_per_atom": 3.8, "centre_eV": -2.96, "lower_mark_eV": -7.0, "upper_mark_eV": -0.6}, "Cl 3p": {"electrons_per_atom": 5.0, "centre_eV": -3.6, "lower_mark_eV": -6.9, "upper_mark_eV": -1.7}}, "shares_within_0.3_eV_of_the_valence_band_top_percent": {"N 2p": 50, "S 3p": 18, "O 2p": 12, "C 2p": 8, "H 1s": 4, "Cl 3p": 1, "the rest": 6}, "shares_within_0.3_eV_of_the_conduction_band_bottom_percent": {"C 2p": 71, "O 2p": 9, "N 2p": 6, "S 3p": 4, "Cl 3p": 3, "H 1s": 1, "the rest": 6}, "shares_of_the_highest_filled_state_percent": {"N 2p": 47, "S 3p": 28, "O 2p": 9, "C 2p": 7, "H 1s": 4, "the rest": 5}, "shares_of_the_lowest_empty_state_percent": {"C 2p": 72, "O 2p": 10, "N 2p": 5, "Cl 3p": 3, "S 3p": 2, "H 1s": 2, "the rest": 6}}, "structure": {"cell": {"a": 8.769, "b": 8.965, "c": 10.069, "alpha": 66.56, "beta": 68.85, "gamma": 74.16}, "sites": [["C", "2i", 0.1079, 0.4683, 0.2339], ["C", "2i", 0.1245, 0.4003, 0.3789], ["C", "2i", 0.1305, 0.0236, 0.6521], ["C", "2i", 0.1842, 0.0676, 0.2], ["C", "2i", 0.2198, 0.5674, 0.1189], ["C", "2i", 0.2446, 0.1767, 0.815], ["C", "2i", 0.2521, 0.4324, 0.4106], ["C", "2i", 0.263, 0.3804, 0.5674], ["C", "2i", 0.3479, 0.5992, 0.1505], ["C", "2i", 0.3643, 0.5324, 0.2955], ["C", "2i", 0.3756, 0.8313, 0.5096], ["H", "2i", 0.006, 0.4473, 0.2101], ["H", "2i", 0.0335, 0.3271, 0.4681], ["H", "2i", 0.1366, 0.1869, 0.1298], ["H", "2i", 0.1887, 0.0753, 0.3037], ["H", "2i", 0.1792, 0.0724, 0.8882], ["H", "2i", 0.1943, 0.2783, 0.8591], ["H", "2i", 0.308, 0.0254, 0.1374], ["H", "2i", 0.376, 0.1412, 0.8094], ["H", "2i", 0.4075, 0.9406, 0.4125], ["H", "2i", 0.4017, 0.7224, 0.4776], ["H", "2i", 0.4426, 0.8134, 0.5885], ["H", "2i", 0.4643, 0.5574, 0.3192], ["O", "2i", 0.2995, 0.4744, 0.6095], ["N", "2i", 0.2228, 0.2301, 0.6651], ["N", "2i", 0.2542, 0.1013, 0.6056], ["S", "2i", 0.0646, 0.9125, 0.2391], ["S", "2i", 0.1569, 0.852, 0.6013], ["Cl", "2i", 0.1958, 0.6513, 0.9398], ["Cl", "2i", 0.4835, 0.7293, 0.0106]], "relaxed_in": "r²SCAN+rVV10", "starting_structure": "a measured one from the Crystallography Open Database"}, "ground_state": {"method": "r²SCAN+rVV10", "program": "our DFT code", "energy_above_hull_meV_per_atom": 317, "magnetic_order": "none"}, "notes_on_the_results": {"notes": ["The remaining notes are on the crystal's structure and ground state.", "Its volume ends 5% smaller than in the measured structure from which it began. The calculation leaves out thermal and zero-point expansion."]}, "run_times": {"this_property": ["Our DFT code, r²SCAN+rVV10 single point with density of states (60 atoms, 3×3×3 k-mesh, 7×7×7 k-mesh for the density of states): 89 s on 16 vCPUs (AMD EPYC)."]}}